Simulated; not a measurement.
{"formula": "BaZrF6", "space_group": "Cmme", "property": "Seebeck coefficient against doping and temperature", "of": {"carriers": "holes"}, "method": {"name": "Boltzmann equation at a constant relaxation time, on HSE06's bands with spin–orbit coupling, as our own script fitted them to its levels and r²SCAN's", "program": "The DFT code and BoltzTraP2 26.3.1", "known_error": "In our only tests with gaps over 1 eV in r²SCAN, on three oxides and TiCoSb, whose gaps reach 2.2 eV, it fell short of all 14 measured coefficients, typically by a third."}, "notes": ["BoltzTraP2 interpolated the bands from 92 k-points that symmetry leaves distinct, and misses further points near the edges by about 2 meV.", "Each mass is that of one parabolic band with as many holes and the same conductivity or Seebeck coefficient.", "The values without an axis are for grains of all orientations side by side.", "While one sign of carrier conducts, the coefficient depends on how the relaxation time changes with energy, and not on its length. The second set of values has scattering in proportion to the density of states, which in doped crystals missed measurements by more, nearly always falling short, and sometimes had the wrong sign.", "Doping only moves the Fermi level in the static crystal's bands, which is crude at 10²¹ per cm³. Phonon drag and polarons are left out, and whether the crystal can be so doped or so heated isn't calculated.", "The remaining notes are on the crystal's structure and ground state.", "A real form can lie above another if it is made at high pressure or temperature. DFT can also misrank two forms, as r²SCAN puts rutile above anatase, and hcp Co above bcc.", "The gap of a halide in r²SCAN is typically 25 to 35% too narrow, by our tests."], "caution": "Some of these results are doubtful; see the notes after them.", "values": {"net_doping_per_cm3": [1e+18, 1e+19, 1e+20, 1e+21], "seebeck_coefficient_microvolt_per_K": {"300 K": [680, 483, 291, 132], "600 K": [792, 593, 396, 207], "900 K": [848, 650, 452, 257]}, "seebeck_coefficient_with_scattering_by_density_of_states_microvolt_per_K": {"300 K": [583, 386, 195, 48], "600 K": [704, 505, 308, 124], "900 K": [772, 574, 376, 182]}, "seebeck_coefficient_by_axis_microvolt_per_K": {"a": {"300 K": [676, 478, 286, 120], "600 K": [773, 575, 378, 186], "900 K": [827, 629, 431, 235]}, "b": {"300 K": [702, 506, 320, 198], "600 K": [845, 647, 449, 259], "900 K": [890, 691, 493, 296]}, "c": {"300 K": [694, 497, 306, 159], "600 K": [834, 636, 439, 252], "900 K": [888, 690, 492, 296]}}, "conductivity_over_relaxation_time_1e18_per_ohm_m_s": {"300 K": [0.0098, 0.097, 0.94, 7.4], "600 K": [0.0056, 0.056, 0.55, 4.8], "900 K": [0.0035, 0.035, 0.35, 3.2]}, "conductivity_over_relaxation_time_by_axis_1e18_per_ohm_m_s": {"a": {"300 K": [0.023, 0.23, 2.2, 17], "600 K": [0.012, 0.12, 1.2, 10], "900 K": [0.0069, 0.069, 0.69, 6.2]}, "b": {"300 K": [0.0022, 0.022, 0.21, 1.9], "600 K": [0.0019, 0.019, 0.19, 1.8], "900 K": [0.0015, 0.015, 0.15, 1.4]}, "c": {"300 K": [0.0038, 0.038, 0.37, 3.1], "600 K": [0.0028, 0.028, 0.28, 2.6], "900 K": [0.0021, 0.021, 0.21, 2.1]}}, "fermi_level_below_the_valence_band_top_eV": {"300 K": [-0.14, -0.08, -0.02, 0.06], "600 K": [-0.36, -0.24, -0.12, 0.01], "900 K": [-0.61, -0.43, -0.25, -0.06]}, "conductivity_mass_in_electron_masses": {"300 K": [2.9, 2.9, 3.0, 3.8], "600 K": [5.1, 5.1, 5.1, 5.8], "900 K": [8.0, 8.0, 8.1, 8.7]}, "seebeck_mass_in_electron_masses": {"300 K": [4.3, 4.3, 4.4, 5.1], "600 K": [5.0, 5.0, 5.0, 5.1], "900 K": [5.2, 5.2, 5.2, 5.2]}, "highest_power_factor_over_relaxation_time_1e10_W_per_m_K2_s": {"300 K": 13, "600 K": 21, "900 K": 21}, "doping_at_that_power_factor_per_cm3": {"300 K": 8e+20, "600 K": 1e+21, "900 K": 1e+21}, "seebeck_coefficient_at_that_power_factor_microvolt_per_K": {"300 K": 146, "600 K": 207, "900 K": 257}, "gap_of_these_bands_eV": 8.69}, "structure": {"cell": {"a": 7.626, "b": 11.514, "c": 5.464}, "sites": [["Ba", "4g", 0, 0.25, 0.4377], ["Zr", "4a", 0.25, 0, 0], ["F", "8m", 0, 0.0658, 0.1586], ["F", "16o", 0.1924, 0.1265, 0.7518]], "relaxed_in": "r²SCAN", "starting_structure": "a measured one from the Crystallography Open Database"}, "ground_state": {"method": "r²SCAN", "program": "dft", "energy_above_hull_meV_per_atom": 9, "magnetic_order": "none"}, "notes_on_the_results": {"notes": ["The bands are r²SCAN's, corrected by a fit to HSE06's own levels at 38 k-points. Near the edges the fit misses a point that is left out of it by about 4 meV, on average.", "The bands have a gap of 8.69 eV, against a gap of 7.17 eV in r²SCAN with spin–orbit coupling.", "Within 0.3 eV of their top, the valence bands have maxima at Γ (one valley), at the zone-boundary point k = (0, 1, 0.5) (one valley, 0.06 eV lower), at Γ (one valley, 0.09 eV lower), at the zone-boundary point k = (0, 1, 0.5) (one valley, 0.10 eV lower) and further off at other points. Here k is in the reciprocal axes of the conventional cell. Valleys with a barrier of under 15 meV between them count as one.", "The highest power factor is sought among the dopings of 10¹⁷ to 10²¹ per cm³ that give the coefficient the carriers' own sign, and leave the Fermi level within 0.5 eV of the gap. At 600 and 900 K it is still rising at one of those limits.", "The remaining notes are on the crystal's structure and ground state.", "The crystal lies 9 meV per atom above another structure of this formula, a measured one (COD 2106543) in space group P2_1/c."]}, "run_times": {"this_property": ["r²SCAN+SOC single point with band energies, 4 runs (16 atoms, 48 k-points): from 10 s (bands at 8 k-points) to 36 s (bands at 82 k-points) on 16 vCPUs (AMD EPYC), summing to 77 s.", "Gaussian-process model of a hybrid's correction to the bands, 3 runs: 1 to 2 s each on 4 vCPUs (AMD EPYC), summing to 5 s.", "HSE06+SOC single point with band energies, 3 runs (16 atoms, 3×3×3 k-mesh, light settings): from 69 s (bands at 12 k-points) to 89 s (bands at 9 k-points) on 16 vCPUs (AMD EPYC), summing to 4.0 min.", "BoltzTraP2, band interpolation and Boltzmann transport (16 atoms, 23 bands, 92 irreducible k-points): 6 s on 4 vCPUs (AMD EPYC).", "BoltzTraP2, band interpolation and search for valleys (16 atoms, 23 bands, 92 irreducible k-points): 2 s on 4 vCPUs (AMD EPYC).", "Together these used 85 vCPU-minutes."]}}